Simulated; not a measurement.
{"formula": "Zn2SnSiAs4", "space_group": "I-4", "property": "Seebeck coefficient against doping and temperature", "of": {"carriers": "holes"}, "method": {"name": "Boltzmann equation at a constant relaxation time, on r²SCAN's bands with spin–orbit coupling", "program": "The DFT code and BoltzTraP2 26.3.1", "known_error": "In our tests on 18 doped crystals with gaps under 1 eV in r²SCAN, it missed 76 measured coefficients by 24 μV/K in the median, and nine in ten by under 100."}, "notes": ["BoltzTraP2 interpolated the bands from 314 k-points that symmetry leaves distinct, and misses further points near the edges by about 1 meV.", "Each mass is that of one parabolic band with as many holes and the same conductivity or Seebeck coefficient. Those are of the holes alone, and count the undoped crystal's own among them.", "The values without an axis are for grains of all orientations side by side.", "While one sign of carrier conducts, the coefficient depends on how the relaxation time changes with energy, and not on its length. The second set of values has scattering in proportion to the density of states, which in doped crystals missed measurements by more, nearly always falling short, and sometimes had the wrong sign.", "Doping only moves the Fermi level in the static crystal's bands, which is crude at 10²¹ per cm³. Phonon drag and polarons are left out, and whether the crystal can be so doped or so heated isn't calculated."], "caution": "Some of these results are doubtful; see the notes after them.", "structure": {"cell": {"a": 5.733, "c": 11.356}, "sites": [["Zn", "2a", 0, 0, 0], ["Zn", "2c", 0, 0.5, 0.25], ["Sn", "2b", 0, 0, 0.5], ["Si", "2d", 0, 0.5, 0.75], ["As", "8g", 0.2297, 0.2454, 0.8672]], "relaxed_in": "r²SCAN", "starting_structure": "a calculated one from the Open Quantum Materials Database"}, "values": {"net_doping_per_cm3": [1e+18, 1e+19, 1e+20, 1e+21], "seebeck_coefficient_microvolt_per_K": {"300 K": [449, 263, 118, 45], "600 K": [579, 383, 206, 85], "900 K": [609, 456, 268, 118]}, "seebeck_coefficient_with_scattering_by_density_of_states_microvolt_per_K": {"300 K": [315, 154, 58, 21], "600 K": [464, 274, 120, 40], "900 K": [120, 344, 174, 58]}, "seebeck_coefficient_by_axis_microvolt_per_K": {"a": {"300 K": [445, 261, 117, 45], "600 K": [578, 382, 205, 85], "900 K": [604, 456, 268, 118]}, "c": {"300 K": [456, 267, 118, 44], "600 K": [581, 385, 207, 84], "900 K": [618, 457, 269, 118]}}, "conductivity_over_relaxation_time_1e18_per_ohm_m_s": {"300 K": [0.061, 0.59, 5.5, 50], "600 K": [0.055, 0.55, 5.4, 49], "900 K": [0.055, 0.52, 5.2, 48]}, "conductivity_over_relaxation_time_by_axis_1e18_per_ohm_m_s": {"a": {"300 K": [0.061, 0.59, 5.5, 49], "600 K": [0.055, 0.55, 5.3, 48], "900 K": [0.054, 0.52, 5.1, 47]}, "c": {"300 K": [0.06, 0.59, 5.6, 51], "600 K": [0.056, 0.56, 5.5, 50], "900 K": [0.056, 0.54, 5.3, 49]}}, "undoped_seebeck_coefficient_microvolt_per_K": {"600 K": -503, "900 K": -295}, "undoped_seebeck_coefficient_with_scattering_by_density_of_states_microvolt_per_K": {"600 K": -724, "900 K": -477}, "undoped_seebeck_coefficient_by_axis_microvolt_per_K": {"a": {"600 K": -531, "900 K": -322}, "c": {"600 K": -432, "900 K": -228}}, "undoped_conductivity_over_relaxation_time_1e18_per_ohm_m_s": {"600 K": 0.00057, "900 K": 0.021}, "undoped_conductivity_over_relaxation_time_by_axis_1e18_per_ohm_m_s": {"a": {"600 K": 0.00061, "900 K": 0.022}, "c": {"600 K": 0.00048, "900 K": 0.018}}, "undoped_carriers_of_each_sign_per_cm3": {"600 K": 1900000000000000.0, "900 K": 1e+17}, "fermi_level_below_the_valence_band_top_eV": {"300 K": [-0.05, 0.01, 0.11, 0.34], "600 K": [-0.19, -0.07, 0.08, 0.33], "900 K": [-0.35, -0.17, 0.02, 0.31]}, "conductivity_mass_in_electron_masses": {"300 K": [0.46, 0.48, 0.51, 0.57], "600 K": [0.51, 0.51, 0.53, 0.57], "900 K": [0.54, 0.54, 0.55, 0.59]}, "seebeck_mass_in_electron_masses": {"300 K": [0.71, 0.76, 0.95, 1.5], "600 K": [0.97, 0.98, 1.1, 1.5], "900 K": [1.2, 1.2, 1.2, 1.5]}, "highest_power_factor_over_relaxation_time_1e10_W_per_m_K2_s": {"300 K": 10, "600 K": 35, "900 K": 67}, "doping_at_that_power_factor_per_cm3": {"300 K": 1e+21, "600 K": 1e+21, "900 K": 1e+21}, "seebeck_coefficient_at_that_power_factor_microvolt_per_K": {"300 K": 45, "600 K": 85, "900 K": 118}, "with_a_coefficient_of_at_least_100_microvolt_per_K": {"highest_power_factor_over_relaxation_time_1e10_W_per_m_K2_s": {"300 K": 8.1, "600 K": 35}, "doping_at_that_power_factor_per_cm3": {"300 K": 1e+20, "600 K": 7e+20}, "seebeck_coefficient_at_that_power_factor_microvolt_per_K": {"300 K": 101, "600 K": 101}}, "gap_of_these_bands_eV": 0.88}, "ground_state": {"method": "r²SCAN", "program": "dft", "energy_above_hull_meV_per_atom": 7, "magnetic_order": "none"}, "notes_on_the_results": {"notes": ["The undoped crystal's own electrons and holes change the coefficient by 10 μV/K or more up to 10¹⁸ per cm³ at 900 K, and the second set's often at heavier doping and lower temperature too. Those values hang on the gap, and on giving electrons and holes the same relaxation time. r²SCAN usually makes a gap too narrow. HSE06 gives these bands a gap of 1.31 eV.", "The bands have a gap of 0.88 eV, against a gap of 0.98 eV without spin–orbit coupling.", "Within 0.3 eV of their top, the valence bands have maxima at Γ (one valley) and at Γ (one valley, 0.04 eV lower).", "The undoped values hang on the gap, and the coefficient above all on the assumption that electrons and holes have the same relaxation time. At 600 K they hold only for a perfect crystal, since a real one's defects can outnumber so few carriers. At 300 K the gap is too wide for the sums to give them.", "The highest power factor is sought among the dopings of 10¹⁷ to 10²¹ per cm³ that give the coefficient the carriers' own sign, and leave the Fermi level within 0.5 eV of the gap. At 300, 600 and 900 K it is still rising at one of those limits. At 300 and 600 K its coefficient is under 100 μV/K in size, so the carriers' own conduction of heat would leave a poor thermoelectric.", "The remaining notes are on the crystal's structure and ground state.", "At its size, the gap in r²SCAN is typically 20 to 40% too narrow, by our tests, and can be under half the real one."]}, "run_times": {"this_property": ["r²SCAN+SOC single point with band energies, 4 runs (8 atoms, 5×5×5 k-mesh): from 17 s (bands at 34 k-points) to 54 s (bands at 143 k-points) on 16 vCPUs (AMD EPYC), summing to 2.3 min.", "BoltzTraP2, band interpolation and Boltzmann transport (8 atoms, 14 bands, 314 irreducible k-points): 18 s on 4 vCPUs (AMD EPYC).", "BoltzTraP2, band interpolation and search for valleys (8 atoms, 14 bands, 314 irreducible k-points): 13 s on 4 vCPUs (AMD EPYC).", "Together these used 39 vCPU-minutes."]}}